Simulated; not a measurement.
{"formula": "BaLaAgTe3", "space_group": "P2_1/m", "property": "electronic permittivity and Born charges", "method": {"name": "HSE06 perturbation theory, with the ions held, on the structure from r²SCAN+rVV10", "program": "dft", "known_error": "In our tests of HSE06 on 19 crystals without moments, the electronic permittivity was typically 2% from the measured one, and at worst 35% too low."}, "notes": ["The indices and the reflectance, at normal incidence, hold well below the gap and above the vibrations, and the polarisability is by Clausius and Mossotti's relation. A single permittivity is a mean over directions, and the single index and the reflectance follow from the mean electronic permittivity. The principal indices are listed lowest first, and the birefringence is their spread.", "Tensors have x along a and y in the plane of a and b, and a Born tensor is that of the atom at its site's listed position, with a row for each direction of the field. An element's sites are numbered in the structure's order.", "The structure's stability wasn't tested in HSE06.", "The values leave out spin–orbit coupling.", "The remaining notes are on the crystal's structure and ground state.", "r²SCAN+rVV10 puts Cu's and Ag's filled d levels too high, so such a compound's gap is typically 0.6 to 1.1 eV too narrow, and can close.", "With spin–orbit coupling a gap in r²SCAN+rVV10 is usually too narrow, so it needn't be nearer the real one than the gap without."], "caution": "Some of these results are doubtful; see the notes after them.", "values": {"electronic_permittivity": 6.84, "refractive_index": 2.61, "principal_refractive_indices": [2.513, 2.653, 2.675], "birefringence": 0.162, "reflectance_below_the_gap": 0.2, "electronic_polarisability_Å3_per_formula_unit": 33.7, "electronic_permittivity_tensor": [[6.44, 0, 0.27], [0, 7.16, 0], [0.27, 0, 6.91]], "born_charges_e": [{"site": "Ag", "mean": 0.75, "tensor": [[0.66, 0, 0], [0, 0.97, 0], [0.16, 0, 0.61]]}, {"site": "Ba", "mean": 2.89, "tensor": [[2.96, 0, -0.62], [0, 2.76, 0], [-0.52, 0, 2.95]]}, {"site": "La", "mean": 3.81, "tensor": [[3.25, 0, 1.15], [0, 4.38, 0], [0.9, 0, 3.81]]}, {"site": "Te1", "mean": -2.48, "tensor": [[-2.48, 0, -0.01], [0, -2.88, 0], [-0.14, 0, -2.1]]}, {"site": "Te2", "mean": -2.66, "tensor": [[-2.91, 0, -0.19], [0, -3.0, 0], [-0.19, 0, -2.08]]}, {"site": "Te3", "mean": -2.31, "tensor": [[-1.48, 0, -0.32], [0, -2.23, 0], [-0.2, 0, -3.2]]}]}, "structure": {"cell": {"a": 9.492, "b": 4.59, "c": 10.099, "beta": 103.83}, "sites": [["Ag", "2e", 0.0801, 0.25, 0.0812], ["Ba", "2e", 0.1893, 0.25, 0.7418], ["La", "2e", 0.6763, 0.25, 0.6649], ["Te", "2e", 0.0978, 0.25, 0.3683], ["Te", "2e", 0.5616, 0.25, 0.3337], ["Te", "2e", 0.766, 0.25, 0.9876]], "relaxed_in": "r²SCAN+rVV10", "starting_structure": "a calculated one from the Alexandria database"}, "ground_state": {"method": "r²SCAN+rVV10", "program": "dft", "energy_above_hull_meV_per_atom": 24, "magnetic_order": "none"}, "notes_on_the_results": {"notes": ["Those differ slightly, which adds to the error of any difference between the runs, and can by itself fail a check.", "The field's k-mesh was a little too coarse. So HSE06's response is corrected by two thirds of the change that r²SCAN shows from that mesh to a converged one, since HSE06's electronic permittivity changed by about that share in our tests. Uncorrected, the mean electronic permittivity is 6.70.", "Where the gap without exact exchange is narrow or closed, as it is here, HSE06's electronic permittivity can be far off.", "The remaining notes are on the crystal's structure and ground state.", "The crystal lies 24 meV per atom above another structure of this formula, one built by analogy with a form of BaYAgTe₃, in space group Cmcm."]}, "run_times": {"this_property": ["HSE06 single point (12 atoms, 24 k-points): 32 s on 16 vCPUs (Intel Xeon).", "HSE06 DFPT permittivity and Born charges with their ground state (12 atoms, 24 k-points): 27 min on 32 vCPUs (Intel Xeon).", "r²SCAN DFPT permittivity and Born charges with their ground state (12 atoms, 24 k-points): 2.6 min on 16 vCPUs (Intel Xeon).", "r²SCAN DFPT permittivity and Born charges with their ground state (12 atoms, 60 k-points, further k-points of its own for the field's response): 97 s on 16 vCPUs (Intel Xeon).", "Together these used 16 vCPU-hours."]}}